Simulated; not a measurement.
{"step": "Ni(tmeda)(CH3)Cl* + H* → Ni(tmeda)Cl* + CH4*", "abbreviations": {"tmeda": "tetramethylethylenediamine, C6H16N2"}, "face": "NiAl(110)", "about": "Part of a network of reactions for the thermal atomic layer deposition of NiAl on itself. The slab was cut from the crystal at rev-vdW-DF2's lattice (a = 2.881 Å), and is 6.2 Å thick, with its lowest 50% of atoms held and Al and Ni outermost. In rev-vdW-DF2 it had the lowest surface energy of 8 endings of 5 low-index faces that aren't polar, each in its smallest cell, at chemical potentials midway between those of the film's equilibria with its two neighbouring solids. In rev-vdW-DF2's tests of this slab with Cl, CO and an adatom, a finer k-mesh than the energies' moved an energy of adsorption by up to 0.02 eV (1.2%), a wider cell (where the site was the same) by 0.01 eV (1.1%), and more held layers by 0.04 eV (2.9%), where the percentages are of those energies' mean size.", "method": "Plane-wave PAW DFT in our DFT code. rev-vdW-DF2 made the structures and vibrations, from starts that learned potentials proposed, and r²SCAN+rVV10, optB88-vdW and RPBE are single points on those structures. optB88-vdW is close kin to rev-vdW-DF2, so their agreement shows little, and RPBE has no dispersion, so it binds large fragments too weakly. A star marks what is adsorbed. Each fragment is alone in its cell on a clean face, where a film that grows is crowded and rough. Energies are electronic, with no zero-point energy unless they say so. The slab is Al56Ni56, with its lowest 56 atoms held, in a cell of 1.64 nm² by 27.5 Å, with a dipole correction. Its k-mesh is 2×2 shifted for structures and 3×3 for energies, which are extrapolated from a Gaussian smearing of 0.2 eV. Each energy had a search for lower electronic states. rev-vdW-DF2's also tested for a magnet, and the other methods have spin only where it found one. Wavenumbers are with the slab held still, so by the reduced mass the stretch of a bond to one of its atoms is too low, by up to about half where that atom is much the lighter. Reactants and products are each at their lowest found, and apart, from runs that aren't among those timed here. Atoms count as bonded within 1.22 times the sum of their covalent radii plus 0.1 Å, and hollows of different stacking aren't told apart.", "search": "The learned potential PET-MAD began 18 scans and 40 guesses with the bonds half made, and refined the lowest, which it also tried at 24 other places. Another learned potential climbed from 32 copies of the lowest tops. A second search began from a low pose of Ni(tmeda)(CH3)Cl* that DFT had relaxed. DFT tried 3 of the lowest paths, and a lower one may exist. Moves between sites and conformers are taken to be faster than the step. One calculator jumped between all these structures, which is the likely cause of any warning on its trajectory's energy.", "known_errors": ["Against 15 barriers of small molecules on Ru, Rh, Ir and NiAl, derived from measurements (three are those of functionals that match molecular beams, one of them RPBE), the mean absolute error was 0.41 eV (46% of the mean size) in rev-vdW-DF2, 0.50 (55%) in r²SCAN+rVV10, 0.35 (39%) in optB88-vdW and 0.16 (18%) in RPBE. On average rev-vdW-DF2 put the 7 from the gas 0.56 eV (77%) too low, the 5 splittings on the surface 0.29 eV (31%) too low and the 3 recombinations 0.28 eV (22%) too high. In rev-vdW-DF2, 29 differences between them of over 0.2 eV (0.87 on average) were 58% off, and 86% had the right sign. So rev-vdW-DF2 missed our pass mark (0.2 eV and 25%, with differences under 50% off and 85% right in sign). RPBE met it. Trends between faces are barely tested. No measured case had a halogen, a precursor or a large ligand, or was on Mo or a silicide.", "In all 26 whole reactions that were checked against tabulated enthalpies (of metal halides, carbonyls and RuO₄), all four methods put the way from the gaseous precursor to the film too far uphill, by a mean 1.6 to 1.9 eV a molecule (47% to 57% of the mean size). Their spread doesn't show this error, and how it's shared among the steps is unknown.", "A random 162 steps were searched again on PET-MAD alone, about three times as hard and from another seed. In rev-vdW-DF2 its top was over 0.1 eV lower (about 14% of a typical barrier) in 24, and that much higher in 11. Only 10 of the lower ones were converged saddles that lead to the products, and those were at most 0.5 eV lower.", "As a test of the program alone, VASP made r²SCAN+rVV10 single points on the same structures for 1099 steps of smaller fragments without spin. Its barriers differed from our DFT code's by a mean 0.004 eV (0.6% of their mean size), and by at most 0.03."], "outcome": "The top is a saddle that was converged on DFT's forces, with a negative curvature along its mode. DFT relaxations from its two sides gave the structures before and after it. Those could stop at 0.05 eV/Å, so either may be a shelf and no true minimum.", "top_above_the_reactants_eV": {"rev-vdW-DF2": -0.11, "r²SCAN+rVV10": 0.11, "optB88-vdW": -0.12, "RPBE": 0.18, "range": "0.30 eV, 231% of their mean size (0.23 eV without RPBE)"}, "reaction_energy_eV": {"rev-vdW-DF2": -1.29, "r²SCAN+rVV10": -1.15, "optB88-vdW": -1.34, "RPBE": -1.38, "range": "0.23 eV, 18% of their mean size (0.19 eV without RPBE)", "signs": "agree"}, "rates": {"about": "By transition-state theory, at kT/h over the highest in free energy of the top and the two sides, with no tunnelling, diffusion or count of equivalent paths. Where two fragments meet, a constant is per site, and is to be multiplied by both coverages. The adsorbate's atoms vibrate harmonically on a rigid slab, with imaginary modes and those under 50 cm⁻¹ raised to that, which understates the entropy of what is loosely bound.", "°C": [200, 300, 400], "forward": {"rev-vdW-DF2_zero_point_change_to_the_top_eV": 0.02, "rev-vdW-DF2_prefactor_over_the_top_at_300_°C_per_s": "2.5e+12", "log10_rate_constant_per_s": {"rev-vdW-DF2": [13.0, 13.1, 13.1], "r²SCAN+rVV10": [11.1, 11.3, 11.5], "optB88-vdW": [13.0, 13.1, 13.1], "RPBE": [10.3, 10.7, 11.0], "range": [2.7, 2.4, 2.1], "range_without_RPBE": [1.9, 1.8, 1.6]}}, "backward": {"rev-vdW-DF2_zero_point_change_to_the_top_eV": -0.11, "rev-vdW-DF2_prefactor_over_the_top_at_300_°C_per_s": "1.9e+10", "log10_rate_constant_per_s": {"rev-vdW-DF2": [-1.5, 0.7, 2.2], "r²SCAN+rVV10": [-1.9, 0.2, 1.7], "optB88-vdW": [-2.0, 0.3, 1.9], "RPBE": [-5.1, -2.5, -0.6], "range": [3.6, 3.2, 2.8], "range_without_RPBE": [0.5, 0.5, 0.5]}}}, "in_rev-vdW-DF2": {"apart": {"Ni(tmeda)(CH3)Cl*": "Ni to 1 Al and 2 Ni; C to 1 Al; Cl to 1 Al", "H*": "H to 1 Al and 2 Ni", "Ni(tmeda)Cl*": "Ni to 2 Al and 2 Ni; N to 1 Al; Cl to 1 Ni", "CH4*": "no bond to the slab"}, "along_the_path": {"before": {"eV_against_the_top_on_the_structures_mesh": -0.29, "parting_Ni1–C2_Å": 2.0, "forming_C2–H31_Å": 2.46, "bonded": "Ni to 1 Al and 2 Ni; N to 1 Al; Cl to 1 Al; H to 1 Ni"}, "top": {"eV_against_the_top_on_the_structures_mesh": 0.0, "parting_Ni1–C2_Å": 2.09, "forming_C2–H31_Å": 1.58, "bonded": "Ni to 1 Al and 2 Ni; N to 1 Al; Cl to 1 Al"}, "after": {"eV_against_the_top_on_the_structures_mesh": -1.18, "parting_Ni1–C2_Å": 4.39, "forming_C2–H31_Å": 1.1, "bonded": "Ni to 2 Al and 2 Ni; N to 1 Al; Cl to 1 Al"}}, "at_the_top": {"bonds_to_the_slab_Å": {"Ni1–Al(s)": [2.41], "Ni1–Ni(s)": [2.47, 2.57], "N21–Al(s)": [2.32], "Cl30–Al(s)": [2.35]}, "own_bonds_Å": {"Ni1–C2": 2.09, "C6–N10": 1.48, "N10–C11": 1.48, "N10–C15": 1.48, "C15–C18": 1.52, "C18–N21": 1.49, "N21–C22": 1.48, "N21–C26": 1.48, "Ni1–Cl30": 2.43, "Ni1–H31": 1.51}, "bader_charge_e": -0.98, "bader_charges_e": {"Ni1": 0.04, "C2": -0.21, "C6": 0.29, "N10": -0.93, "C11": 0.31, "C15": 0.3, "C18": 0.29, "N21": -1.07, "C22": 0.28, "C26": 0.28, "Cl30": -0.73}, "work_function_eV": {"clean": 4.87, "with_it": 3.81}, "d_band_centre_of_the_bonded_atoms_when_clean_eV": -1.54, "largest_move_of_a_slab_atom_Å": 0.4, "wavenumbers_cm-1": "903i 53 61 68 77 103 108 123 125 132 155 159 177 180 186 197 201 217 237 255 277 287 308 322 334 351 408 432 440 453 491 515 547 747 786 810 853 864 975 986 1004 1014 1047 1059 1076 1087 1127 1129 1166 1174 1174 1223 1234 1263 1298 1323 1375 1382 1385 1391 1404 1409 1414 1415 1426 1429 1432 1439 1445 1446 1451 1455 1461 1728 2847 2875 2881 2883 2895 2901 2911 2921 2973 2980 2990 2999 3005 3014 3026 3033 3035 3038 3057", "structure_Å": "Ni1 0.00 0.00 1.77; C2 1.73 -0.39 2.87; H3 1.16 -1.02 3.58; H4 2.25 0.41 3.42; H5 2.48 -1.01 2.37; C6 -2.54 1.01 3.39; H7 -2.93 1.49 2.48; H8 -3.03 1.48 4.26; H9 -2.78 -0.06 3.36; N10 -1.08 1.19 3.46; C11 -0.63 0.67 4.77; H12 0.46 0.78 4.88; H13 -0.88 -0.39 4.83; H14 -1.13 1.21 5.59; C15 -0.79 2.64 3.36; H16 -1.21 3.00 2.41; H17 -1.34 3.18 4.17; C18 0.70 2.95 3.42; H19 1.26 2.12 2.97; H20 1.03 3.05 4.48; N21 1.11 4.18 2.69; C22 2.52 4.44 3.06; H23 2.61 4.54 4.16; H24 3.16 3.61 2.72; H25 2.86 5.37 2.59; C26 0.30 5.34 3.11; H27 -0.75 5.20 2.80; H28 0.35 5.46 4.21; H29 0.68 6.24 2.62; Cl30 -1.10 -2.07 2.40; H31 1.40 0.57 1.67; Al(s) 1.06 -1.17 -0.04; Ni(s) -1.37 -0.30 -0.27; Ni(s) 1.13 1.39 -0.06; Al(s) 1.06 3.88 0.40; Al(s) -1.31 -2.82 0.19"}}, "notes": ["Whatever has over nine atoms other than H is in a wider cell than the rest. Each energy is taken against its own cell's clean slab.", "In rev-vdW-DF2, optB88-vdW the top lies below the reactants or the products, so the barrier is only the rise to the higher of those."], "doubts": ["Some of these results are doubtful; see the notes after them."], "notes_on_the_results": {"doubts": ["Ni(tmeda)(CH3)Cl* is 0.14 eV higher in rev-vdW-DF2 in the lowest pose found with no bond past the usual limit.", "The minimum just before the top, with the reactants side by side, lies 0.40 eV below them apart, so the barrier from there is that much higher."]}, "run_times": ["a search for a fragment's poses with the learned potential PET-MAD (142 atoms): 1,289 s on 16 vCPUs (Intel Xeon).", "a search for a step's saddles with the learned potential PET-MAD, 2 runs (143 atoms): 4,392 to 6,051 s each on 16 vCPUs (AMD EPYC, Intel Xeon).", "rev-vdW-DF2 search for a saddle and its ends in our DFT code, with the learned potential PET-MAD choosing the steps, 4 runs (143 atoms): 1,350 to 4,309 s each on 16 vCPUs (AMD EPYC, Intel Xeon).", "rev-vdW-DF2 relaxation of a slab in our DFT code (112 atoms): 39 s on 16 vCPUs (AMD EPYC).", "rev-vdW-DF2 single point on a slab in our DFT code, with a search for lower electronic states, 3 runs (112 to 143 atoms): 33 to 767 s each on 16 vCPUs (AMD EPYC).", "r²SCAN+rVV10 single point on a slab in our DFT code, with a search for lower electronic states, 2 runs (112 to 143 atoms): 213 to 267 s each on 16 vCPUs (AMD EPYC).", "optB88-vdW single point on a slab in our DFT code, with a search for lower electronic states, 2 runs (112 to 143 atoms): 73 to 148 s each on 16 vCPUs (AMD EPYC).", "RPBE single point on a slab in our DFT code, with a search for lower electronic states, 2 runs (112 to 143 atoms): 48 to 92 s each on 16 vCPUs (AMD EPYC).", "searches for saddles and their ends with a learned potential, and not DFT (143 atoms): 37 s on one shared H100.", "rev-vdW-DF2 force constants of an adsorbate by finite differences in our DFT code, 6 runs (143 atoms): 791 to 2,231 s each on 16 vCPUs (AMD EPYC, Intel Xeon)."]}